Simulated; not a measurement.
{"property": "binding energies and charge levels of a defect pair", "host": "Hf₀.₅Zr₀.₅O₂ in hafnia's polar orthorhombic form, with Hf and Zr in alternate (001) planes", "formula": "HfZrO4", "space_group": "Pc", "defect": "La on a site of Hf next to Mg on a site of Hf", "symbol": "La_Hf–Mg_Hf", "method": "The defects' values and the gaps are calculated by DFT, and not measured. The main ones are the hybrid HSE06's, with PBE0's and r²SCAN's beside them where those were obtained. The program is the DFT code, a plane-wave PAW code, at 420 eV, with one mean-value k-point in each supercell. In every functional the cell is held at r²SCAN's lattice, and the host's sites and the distances between them are r²SCAN's. At each charge r²SCAN relaxed many starts in the small cell (sites, bonds made or broken, spins and random moves), and the best of those in the main cell. HSE06 then relaxed the best few at the charges that might be stable, with further starts where a carrier might settle on one atom. PBE0, whose gap is wider, relaxed HSE06's lowest states again. Charged cells have Kumagai and Oba's correction (Phys. Rev. B 89, 195205), by our own code, with the static permittivity. Band edges are the perfect crystal's in the same functional, a hybrid's from a coarse mesh plus r²SCAN's change to a fine one, and they aren't shifted to the measured gap. As a check of the size, r²SCAN's lowest structures were relaxed again in the large cell. There is no spin–orbit coupling, dispersion term or vibrational energy. Each run's spin is collinear and fixed. Open shells with no net spin were tried only on dangling bonds in a covalent crystal, or where some moments had turned over by themselves. Holes on separate anions were mostly tried only with parallel spins, so their net spin is undecided.", "known_error": "Against 60 measured levels of pairs, most of them in Si and none a deep one in an oxide, this method's HSE06 missed by 0.09 eV on average and by at most 0.42, so close levels or spins may be in the wrong order, and 14 of the 60 came out metastable or at or beyond a band's edge. Against 18 measured binding energies HSE06 missed by 0.21 eV on average and by at most 0.74, nearly always binding too strongly. Other functionals' values weren't checked against measurements. Levels in wide-gap oxides and nitrides are probably less sure, since they move with the share of exact exchange. The large cell moved about 95% of r²SCAN's levels and bindings by 0.09 eV or less, though it tends to move a layered host's further. Searching 61 defects again, with three times the random moves, found a lower state in HSE06 for 5 of them, by 0.2 to 0.5 eV, and at 7 of 183 stable charges.", "definitions": "The two parts are nearest neighbours of their kinds of site, and an interstitial lies beside its partner or on an atom beside it. A binding energy is the separate parts' energy less the pair's, so it's positive where they attract. At a fixed charge the parts share it in the cheapest way that their counted states allow, which may leave a hole (h⁺) or an electron (e⁻) to the crystal. At a given Fermi level each has its own stable charge, and electrons come and go at that level. A neutral defect is the lowest of its neutral state and its charged ones with their carriers given to the crystal, at the band's edge or self-trapped. Each charge has the lowest sites, shape and spin that were found for it, so a level may join states on unlike sites. Levels are thermodynamic. Stable charges, structures and unlabelled values are HSE06's. A level at or just beyond an edge is of a localised state, and may lie inside the real gap, above all where HSE06's is too narrow. Another functional's values are for the same charges, from its own valence band, and may lie outside its own gap. They're left out where no such state was obtained in it, or its lowest isn't counted. A state isn't counted if a carrier has over 30% of its weight spread on the far half of the atoms, so shallow, hydrogen-like levels are missing, and such a donor or acceptor shows as charged across the gap. Nor is one in which the host breaks down at an extreme charge, by joining its anions with more holes than the parts bring or by further atoms leaving their sites, though most that have a milder charge's shape do count, as do most pairs with v_O at +2. Such states weren't searched in full. A state's energy is its cell's less the perfect cell's, with its electrons exchanged at the valence band's top and no reservoir for its atoms. Its nearest atoms are in Å from its middle. An atom's moment is the spin in its share of the cell, which can be a neighbour's dangling bond's. A small v is a vacancy.", "notes_with_values_in_HSE06_unless_they_name_another_method": ["At charges of +5 and above the search is much less sure in this polar host. In HSE06, like defects in polar HfO₂ and Hf₀.₅Zr₀.₅O₂ differed there by up to 2 eV.", "Some of these results are doubtful; see the notes after them."], "band_gap_eV": {"HSE06": 5.58, "PBE0": 6.35, "r2SCAN": 4.47}, "binding_energies": {"at_fixed_charge": [{"reaction": "La_Hf(+1) + Mg_Hf(+1) → La_Hf–Mg_Hf(+2)", "doubt": "Undecided, since in HSE06 it would move by -0.9 eV with the rearranged states that aren't counted.", "binding_eV": {"HSE06": 0.95, "r2SCAN": 0.94, "r2SCAN_in_the_large_cell": 0.96}}, {"reaction": "La_Hf(0) + Mg_Hf(+1) → La_Hf–Mg_Hf(+1)", "doubt": "Undecided, since in HSE06 it would move by +0.3 eV with the rearranged states that aren't counted.", "binding_eV": {"HSE06": 1.15, "r2SCAN": 1.19, "r2SCAN_in_the_large_cell": 1.2}}, {"reaction": "La_Hf(-1) + Mg_Hf(+1) → La_Hf–Mg_Hf(0)", "binding_eV": {"HSE06": 1.31, "r2SCAN": 1.36, "r2SCAN_in_the_large_cell": 1.37}}, {"reaction": "La_Hf(-1) + Mg_Hf(0) → La_Hf–Mg_Hf(-1)", "binding_eV": {"HSE06": 1.19, "PBE0": 1.2, "r2SCAN": 1.23, "r2SCAN_in_the_large_cell": 1.27}}, {"reaction": "La_Hf(-1) + Mg_Hf(-2) → La_Hf–Mg_Hf(-3)", "binding_eV": {"HSE06": -0.16, "PBE0": -0.16, "r2SCAN": -0.14, "r2SCAN_in_the_large_cell": -0.17}}], "by_fermi_level_in_HSE06": [{"fermi_level": "the host's own trapped hole's", "reaction": "La_Hf(+2) + Mg_Hf(+1) + e⁻ → La_Hf–Mg_Hf(+2)", "doubt": "Undecided, since in HSE06 it would move by -0.7 eV with the rearranged states that aren't counted.", "binding_eV": {"HSE06": 0.9}}, {"fermi_level": "mid-gap", "reaction": "La_Hf(-1) + Mg_Hf(-2) → La_Hf–Mg_Hf(-3)", "binding_eV": {"HSE06": -0.16}}, {"fermi_level": "the conduction band's bottom", "reaction": "La_Hf(-1) + Mg_Hf(-2) → La_Hf–Mg_Hf(-3)", "binding_eV": {"HSE06": -0.16}}], "between_neutral_defects_in_HSE06": {"binding_eV": {"HSE06": 1.37}, "with_their_carriers_in_the_crystal": []}}, "stable_charges_in_HSE06": [2, 1, 0, -1, -3], "charge_transition_levels": [{"transition": "(+2/+1)", "above_valence_band_eV": {"HSE06": 0.4, "PBE0": 0.78, "r2SCAN": -0.24, "r2SCAN_in_the_large_cell": -0.23}, "below_conduction_band_in_HSE06_eV": 5.19}, {"transition": "(+1/0)", "above_valence_band_eV": {"HSE06": 0.57, "PBE0": 0.95, "r2SCAN": -0.01, "r2SCAN_in_the_large_cell": 0.0}, "below_conduction_band_in_HSE06_eV": 5.01}, {"transition": "(0/-1)", "above_valence_band_eV": {"HSE06": 0.92, "PBE0": 1.3, "r2SCAN": 0.25, "r2SCAN_in_the_large_cell": 0.26}, "below_conduction_band_in_HSE06_eV": 4.67}, {"transition": "(-1/-3)", "above_valence_band_eV": {"HSE06": 1.71, "PBE0": 2.1, "r2SCAN": 0.89, "r2SCAN_in_the_large_cell": 0.91}, "below_conduction_band_in_HSE06_eV": 3.87}], "levels_of_metastable_charges_between": [{"transition": "(-1/-2)", "above_valence_band_eV": {"HSE06": 1.99, "r2SCAN": 0.98}, "below_conduction_band_in_HSE06_eV": 3.59}, {"transition": "(-2/-3)", "above_valence_band_eV": {"HSE06": 1.44, "r2SCAN": 0.8}, "below_conduction_band_in_HSE06_eV": 4.14}], "parts_alone": {"La_Hf": {"stable_charges_in_HSE06": [2, 1, 0, -1], "charge_transition_levels": [{"transition": "(+2/+1)", "above_valence_band_eV": {"HSE06": 0.4, "PBE0": 0.77, "r2SCAN": -0.23, "r2SCAN_in_the_large_cell": -0.2}, "below_conduction_band_in_HSE06_eV": 5.19}, {"transition": "(+1/0)", "above_valence_band_eV": {"HSE06": 0.6, "PBE0": 0.98, "r2SCAN": 0.01, "r2SCAN_in_the_large_cell": 0.01}, "below_conduction_band_in_HSE06_eV": 4.99}, {"transition": "(0/-1)", "above_valence_band_eV": {"HSE06": 0.73, "PBE0": 1.11, "r2SCAN": 0.15, "r2SCAN_in_the_large_cell": 0.17}, "below_conduction_band_in_HSE06_eV": 4.85}]}, "Mg_Hf": {"stable_charges_in_HSE06": [1, 0, -1, -2], "charge_transition_levels": [{"transition": "(+1/0)", "above_valence_band_eV": {"HSE06": 0.79, "r2SCAN": 0.12, "r2SCAN_in_the_large_cell": 0.16}, "below_conduction_band_in_HSE06_eV": 4.79}, {"transition": "(0/-1)", "above_valence_band_eV": {"HSE06": 1.01, "PBE0": 1.39, "r2SCAN": 0.01, "r2SCAN_in_the_large_cell": -0.02}, "below_conduction_band_in_HSE06_eV": 4.57}, {"transition": "(-1/-2)", "above_valence_band_eV": {"HSE06": 1.07, "PBE0": 1.46, "r2SCAN": 0.4, "r2SCAN_in_the_large_cell": 0.38}, "below_conduction_band_in_HSE06_eV": 4.51}]}}, "states": [{"method": "HSE06", "charge": 2, "stable_for_fermi_levels_eV": [0.0, 0.4], "net_spin_μB": 3, "structure": "One La lies on a 7-fold site of Hf, with 8 O at 2.27 to 2.99 Å. One Mg lies 0.33 Å from a 7-fold site of Hf, with 7 O at 2.01 to 2.38 Å. Those two atoms are 3.94 Å apart. Of the host's other atoms, these have drawn together: O–O from 2.72 to 1.46 Å. Its largest moments, in μB, are 0.81 on O, 0.79 on O, 0.53 on O, 0.39 on O and 0.19 on O.", "energy_eV": {"HSE06": 23274.207}, "of_which_Kumagai_Oba_correction_eV": -0.19, "nearest_atoms": ["La -1.34 -1.44 0.00", "Mg 1.34 1.44 0.00", "O 1.29 -0.36 -0.89", "O -0.08 2.13 1.24", "O 2.60 2.49 1.25", "O 2.47 2.51 -1.36", "O 2.73 -0.11 -0.86", "O -0.28 2.19 -1.40", "O -2.74 -2.67 1.30", "O -2.17 0.54 -0.80", "O -0.10 -2.93 -1.37", "O 1.95 0.01 1.79", "O -0.03 -3.03 1.26", "O -2.95 -2.64 -1.35", "O -0.53 -0.49 2.07", "O -3.24 0.02 1.67", "O -2.88 2.45 -1.27", "O 0.48 -0.55 4.33"], "next_state_found": {"method": "HSE06", "higher_by_eV": {"HSE06": 0.01}, "net_spin_μB": 1, "structure": "One La lies on a 7-fold site of Hf, with 8 O at 2.27 to 2.99 Å. One Mg lies 0.33 Å from a 7-fold site of Hf, with 7 O at 2.01 to 2.38 Å. Those two atoms are 3.95 Å apart. Of the host's other atoms, these have drawn together: O–O from 2.72 to 1.46 Å. Its largest moments, in μB, are -0.81 on O, 0.80 on O, 0.53 on O and 0.39 on O. With opposed moments it may be a broken-symmetry stand-in, in which case the true spin state and the gaps to other spins may differ."}}, {"method": "HSE06", "charge": 1, "stable_for_fermi_levels_eV": [0.4, 0.57], "net_spin_μB": 2, "structure": "One Mg lies 0.44 Å from a 7-fold site of Hf, with 6 O at 2.00 to 2.25 Å. One La lies on a 7-fold site of Hf, with 8 O at 2.28 to 2.98 Å. Those two atoms are 3.96 Å apart. Of the host's other atoms, these have drawn together: O–O from 2.72 to 1.47 Å and O–Hf from 3.45 to 2.58 Å. Its largest moments, in μB, are 0.63 on O, 0.53 on O, 0.40 on O and 0.34 on O.", "energy_eV": {"HSE06": 23274.604}, "of_which_Kumagai_Oba_correction_eV": -0.151, "nearest_atoms": ["Mg 1.30 1.49 -0.06", "La -1.30 -1.49 0.06", "O -0.06 2.09 1.28", "O 1.31 -0.40 -0.72", "O 2.51 2.49 -1.34", "O 2.62 2.37 1.26", "O -0.25 2.15 -1.34", "O 2.75 -0.11 -0.68", "O -2.73 -2.71 1.35", "O -2.15 0.51 -0.72", "O -0.55 -0.53 2.05", "O -0.06 -2.97 -1.30", "O -0.01 -3.05 1.36", "O -2.92 -2.69 -1.31", "O 1.88 0.18 2.67", "O -2.85 2.41 -1.22", "O 3.15 0.09 4.40"], "next_state_found": {"method": "HSE06", "higher_by_eV": {"HSE06": 0.2}, "net_spin_μB": 2, "structure": "One Mg lies 0.42 Å from a 7-fold site of Hf, with 6 O at 1.99 to 2.27 Å. One La lies on a 7-fold site of Hf, with 8 O at 2.20 to 2.97 Å. Those two atoms are 3.96 Å apart. Of the host's other atoms, these have drawn together: O–O from 2.72 to 1.47 Å and O–Hf from 3.45 to 2.59 Å. Its largest moments, in μB, are 0.79 on O, 0.62 on O and 0.35 on O."}}, {"method": "HSE06", "charge": 0, "stable_for_fermi_levels_eV": [0.57, 0.92], "net_spin_μB": 1, "structure": "One Mg lies 0.44 Å from a 7-fold site of Hf, with 6 O at 1.99 to 2.27 Å. One La lies on a 7-fold site of Hf, with 8 O at 2.21 to 2.99 Å. Those two atoms are 3.97 Å apart. Of the host's other atoms, these have drawn together: O–O from 2.72 to 1.47 Å and O–Hf from 3.45 to 2.58 Å. Its largest moments, in μB, are 0.61 on O and 0.36 on O.", "energy_eV": {"HSE06": 23275.175}, "of_which_Kumagai_Oba_correction_eV": 0, "nearest_atoms": ["Mg 1.29 1.51 -0.06", "La -1.29 -1.51 0.06", "O -0.06 2.11 1.27", "O 1.32 -0.39 -0.72", "O 2.50 2.50 -1.34", "O 2.62 2.37 1.25", "O -0.26 2.16 -1.32", "O -2.17 0.32 -0.80", "O 2.76 -0.10 -0.69", "O -2.73 -2.72 1.36", "O -0.54 -0.53 2.06", "O -0.04 -2.98 -1.32", "O 0.02 -3.08 1.38", "O -2.93 -2.71 -1.31", "O 1.89 0.18 2.67", "O 3.16 0.09 4.40"], "next_state_found": {"method": "HSE06", "higher_by_eV": {"HSE06": 0.19}, "net_spin_μB": 1, "structure": "One La lies on a 7-fold site of Hf, with 9 O at 2.30 to 3.23 Å. One Mg lies 0.44 Å from a 7-fold site of Hf, with 7 O at 1.91 to 2.28 Å. Those two atoms are 3.96 Å apart. Of the host's other atoms, these have drawn together: O–O from 2.72 to 1.31 Å. Of the host's other atoms, these have drawn apart: Hf–O from 2.14 to 3.06 Å. Its largest moments, in μB, are 0.46 on O and 0.42 on O."}}, {"method": "HSE06", "charge": -1, "stable_for_fermi_levels_eV": [0.92, 1.71], "net_spin_μB": 0, "structure": "One Mg lies 0.31 Å from a 7-fold site of Hf, with 7 O at 2.00 to 2.42 Å. One La lies on a 7-fold site of Hf, with 8 O at 2.20 to 3.03 Å. Those two atoms are 3.92 Å apart. Of the host's other atoms, these have drawn together: O–O from 2.72 to 1.47 Å.", "energy_eV": {"HSE06": 23276.092}, "of_which_Kumagai_Oba_correction_eV": 0.276, "nearest_atoms": ["Mg 1.35 1.42 0.08", "La -1.35 -1.42 -0.08", "O -0.12 2.20 1.17", "O 1.29 -0.30 -0.94", "O 2.58 2.60 1.19", "O 2.43 2.54 -1.41", "O -2.23 0.41 -0.93", "O 1.88 0.18 1.83", "O 2.73 -0.05 -0.91", "O -2.78 -2.63 1.23", "O -0.72 -0.48 1.98", "O -0.10 -2.90 -1.45", "O -0.34 2.25 -1.44", "O 0.01 -2.94 1.24", "O -3.00 -2.62 -1.44"], "next_state_found": {"method": "HSE06", "higher_by_eV": {"HSE06": 0.03}, "net_spin_μB": 0, "structure": "One La lies 0.34 Å from a 7-fold site of Hf, with 8 O at 2.29 to 2.82 Å. One Mg lies 0.49 Å from a 7-fold site of Hf, with 5 O at 1.95 to 2.34 Å. Those two atoms are 3.60 Å apart. Of the host's other atoms, these have drawn together: O–O from 2.54 to 1.45 Å."}}, {"method": "HSE06", "charge": -2, "stable_for_fermi_levels_eV": null, "net_spin_μB": 1, "structure": "One Mg lies on a 7-fold site of Hf, with 7 O at 2.01 to 2.54 Å. One La lies on a 7-fold site of Hf, with 8 O at 2.30 to 2.94 Å. Those two atoms are 3.58 Å apart. Its largest moments, in μB, are 0.53 on O and 0.41 on O.", "energy_eV": {"HSE06": 23278.081}, "of_which_Kumagai_Oba_correction_eV": 0.694}, {"method": "HSE06", "charge": -3, "stable_for_fermi_levels_eV": [1.71, 5.58], "net_spin_μB": 0, "structure": "One Mg lies on a 7-fold site of Hf, with 6 O at 2.03 to 2.41 Å. One La lies on a 7-fold site of Hf, with 8 O at 2.22 to 2.97 Å. Those two atoms are 3.56 Å apart.", "energy_eV": {"HSE06": 23279.521}, "of_which_Kumagai_Oba_correction_eV": 1.243, "nearest_atoms": ["Mg -1.28 1.24 0.05", "La 1.28 -1.24 -0.05", "O 0.35 0.56 -0.96", "O -2.14 -0.43 -0.81", "O -2.64 2.29 1.19", "O -0.58 0.20 1.76", "O 0.02 2.71 1.20", "O -0.08 -2.53 1.30", "O 3.29 -0.30 -0.88", "O 2.04 -0.32 2.01", "O -2.84 2.38 -1.39", "O -0.30 -2.52 -1.41", "O 2.56 -2.85 -1.40", "O 2.72 -2.80 1.27", "O -0.01 2.98 -1.47"], "next_state_found": {"method": "HSE06", "higher_by_eV": {"HSE06": 0.07}, "net_spin_μB": 0, "structure": "One La lies on a 7-fold site of Hf, with 8 O at 2.23 to 2.97 Å. One Mg lies on a 7-fold site of Hf, with 6 O at 2.01 to 2.24 Å. Those two atoms are 3.76 Å apart."}}, {"method": "HSE06", "charge": -4, "stable_for_fermi_levels_eV": null, "net_spin_μB": 1, "structure": "One Mg lies on a 7-fold site of Hf, with 6 O at 2.02 to 2.21 Å. One La lies on a 7-fold site of Hf, with 8 O at 2.27 to 2.88 Å. Those two atoms are 3.71 Å apart. Of the host's other atoms, these have drawn together: Zr–O from 3.23 to 2.57 Å. Its largest moments, in μB, are 0.39 on Zr.", "energy_eV": {"HSE06": 23285.204}, "of_which_Kumagai_Oba_correction_eV": 1.832}, {"method": "HSE06", "charge": -5, "stable_for_fermi_levels_eV": null, "net_spin_μB": 0, "structure": "One Mg lies on a 7-fold site of Hf, with 7 O at 2.02 to 2.61 Å. One La lies 0.31 Å from a 7-fold site of Hf, with 8 O at 2.30 to 2.96 Å. Those two atoms are 3.70 Å apart. Of the host's other atoms, these have drawn together: Zr–O from 3.23 to 2.25 Å.", "energy_eV": {"HSE06": 23290.83}, "of_which_Kumagai_Oba_correction_eV": 2.616}, {"method": "HSE06", "charge": -7, "stable_for_fermi_levels_eV": null, "net_spin_μB": 0, "structure": "One La lies on a 7-fold site of Hf, with 8 O at 2.25 to 2.54 Å. One Mg lies on a 7-fold site of Hf, with 7 O at 2.07 to 2.65 Å. Those two atoms are 3.51 Å apart. Of the host's other atoms, these have drawn together: Hf–O from 3.28 to 2.34 Å, Zr–Zr from 3.76 to 3.11 Å and O–Zr from 3.45 to 2.69 Å.", "energy_eV": {"HSE06": 23302.515}, "of_which_Kumagai_Oba_correction_eV": 4.432}], "search": {"charges_tried": [-7, -6, -5, -4, -3, -2, -1, 0, 1, 2], "r2SCAN_relaxations_in_the_small_cell": 598, "r2SCAN_relaxations_in_the_main_cell": 83, "HSE06_relaxations": 54}, "host_crystal": {"lattice": "relaxed in r²SCAN", "primitive_cell_Å": ["0.0000 5.0513 0.0000", "-0.0078 0.0000 5.0786", "5.2656 0.0000 -0.0080"], "atoms_Å": ["Hf 0.1747 1.1744 0.0010", "Zr 5.1052 3.8692 2.5347", "Zr 2.4724 1.1821 2.5387", "Hf 2.8075 3.8769 -0.0031", "O 0.6838 2.1651 1.8207", "O 4.5383 2.8609 4.3656", "O 1.9054 2.1904 4.3696", "O 3.3166 2.8862 1.8166", "O 1.2180 4.8622 3.8199", "O 4.0558 0.1906 1.2611", "O 1.4230 4.8608 1.2651", "O 3.8508 0.1891 3.8159"], "static_permittivity_in_r2SCAN_xx_yy_zz": [20.5, 25.8, 24.5], "supercells": {"small": {"atoms": 96, "nearest_image_Å": 10.5}, "main": {"atoms": 144, "nearest_image_Å": 12.5, "matrix": [[-2, 1, -1], [1, -2, -1], [-1, -2, 1]], "k_point": [0.188, 0.187, -0.25]}, "large": {"atoms": 312, "nearest_image_Å": 16}}}, "notes_on_the_results": {"notes_with_values_in_HSE06_unless_they_name_another_method": ["La_Hf–Mg_Hf(+2) has another spin within 0.1 eV, so its spin is undecided.", "La_Hf–Mg_Hf(+2) has more bonds between the host's anions than at -3, so its further holes may be held by the rearranged host as much as by the defect.", "La_Hf–Mg_Hf(+1) has more bonds between the host's anions than at -3, so its further holes may be held by the rearranged host as much as by the defect.", "La_Hf–Mg_Hf(+1) has a state in which atoms of the host have joined or left their sites to take the further holes, which isn't counted. It would lie under the less positive charges for a Fermi level below 1.27 eV. The state that is given lies 1.04 eV above it.", "La_Hf(+2) has another spin within 0.1 eV, so its spin is undecided.", "As the cell gives it, La_Hf would also take the charge -3 and -5 within 0.5 eV of the conduction band. That isn't counted, as those electrons may be the host's own, and so may those of any level as near to that band.", "La_Hf(+1) has a state in which atoms of the host have joined or left their sites to take the further holes, which isn't counted. It would lie under the less positive charges for a Fermi level below 0.93 eV. The state that is given lies 0.53 eV above it.", "La_Hf(+2) has a state in which atoms of the host have joined or left their sites to take the further holes, which isn't counted. It would lie under the less positive charges for a Fermi level below 0.77 eV. The state that is given lies 0.60 eV above it.", "Mg_Hf(+1) has more of the host's atoms off their sites than at -2, so its further carriers may be held by the rearranged host as much as by the defect.", "Mg_Hf(+1) wasn't searched in full, and its shape wasn't carried to further charges or to pairs, so a pair's binding against it may be too weak.", "Mg_Hf(0) has more of the host's atoms off their sites than at -2, so its further carriers may be held by the rearranged host as much as by the defect.", "Mg_Hf(+2) has a state in which atoms of the host have joined or left their sites to take the further holes, which isn't counted. It would lie under the less positive charges for a Fermi level below 1.08 eV.", "In HSE06 the host traps a hole by itself, 0.34 eV from the band's edge, so a further one that a defect holds no more than 0.05 eV deeper isn't counted."]}, "run_times": ["search of many r²SCAN relaxations, four at a time, in the small cell, 13 runs (96 atoms): 1,310 to 3,936 s each on 16 vCPUs (AMD EPYC).", "r²SCAN relaxation, in the main cell, 84 runs: 66 to 508 s each on 8 vCPUs (AMD EPYC).", "HSE06 band edges, in the primitive cell (12 atoms): 27 s on 32 vCPUs (AMD EPYC).", "r²SCAN band edges, in the primitive cell, 2 runs (12 atoms): 9 to 48 s each on 32 vCPUs (AMD EPYC).", "HSE06 relaxation, in the main cell, 55 runs: 7 to 36 s each on one H100.", "r²SCAN relaxation, in the large cell: 78 s on 32 vCPUs (AMD EPYC).", "r²SCAN relaxation, in the large cell, 7 runs: 7 to 22 s each on one H100.", "PBE0 relaxation, in the main cell, 8 runs: 6 to 13 s each on one H100.", "PBE0 band edges, in the primitive cell (12 atoms): 24 s on 32 vCPUs (AMD EPYC)."]}